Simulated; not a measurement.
{"formula": "Pb3(PO4)2", "space_group": "C2/c", "property": "lattice thermal conductivity", "of": {"temperature_K": 600}, "method": {"name": "the phonons' Boltzmann equation with three-phonon, four-phonon and isotope scattering, and wave-like tunnelling between branches, on forces from r²SCAN+rVV10", "program": "The DFT code, phono3py 4.13 and FourPhonon 1.3, with our own scripts for the force constants", "known_error": "In our tests near 300 K, some in PBEsol, crystals that were too anharmonic for this method or had imaginary modes came out at 0.3 to 4 times the measured value."}, "notes": ["An element's sites are numbered in the order in which the structure lists them.", "Wavevectors q are in the reciprocal axes of the conventional cell.", "The vibrations are calculated without spin–orbit coupling, which can shift them with such heavy atoms.", "The remaining notes are on the crystal's structure and ground state.", "The gap in r²SCAN+rVV10 is typically 20 to 30% too narrow, by our tests.", "With spin–orbit coupling a gap in r²SCAN+rVV10 is usually too narrow, so it needn't be nearer the real one than the gap without."], "caution": "Some of these results are doubtful; see the notes after them.", "structure": {"cell": {"a": 13.748, "b": 5.689, "c": 9.337, "beta": 102.5}, "sites": [["Pb", "4e", 0, 0.2124, 0.25], ["Pb", "8f", 0.1839, 0.3089, 0.6498], ["P", "8f", 0.103, 0.2486, 0.9473], ["O", "8f", 0.011, 0.2288, 0.5814], ["O", "8f", 0.1351, 0.4699, 0.8713], ["O", "8f", 0.1447, 0.2767, 0.1148], ["O", "8f", 0.1465, 0.0289, 0.8876]], "relaxed_in": "r²SCAN+rVV10", "starting_structure": "a measured one from the Crystallography Open Database"}, "values": {"conductivity_W_per_m_K": null}, "ground_state": {"method": "r²SCAN+rVV10", "program": "dft", "energy_above_hull_meV_per_atom": 0, "magnetic_order": "none"}, "notes_on_the_results": {"notes": ["The conductivity isn't settled, since at 600 K the calculated widths of its phonons are on average 24.8% of their frequencies, counting none as over 100%, and we trust this perturbation theory only up to 8%. Without four-phonon scattering, whose calculated rates are unsure once they are so high, the mean width would be 11.5%. The fitted force constants give no imaginary phonon.", "Much of the heat would pass by tunnelling between modes, which this method overestimates in a crystal of weakly bound layers, chains or molecules. The solution itself came to 0.72 W/(m K), as a mean over directions. That and the figures below may be far off, and count as no values. In our tests, crystals that were too anharmonic mostly came out at 0.4 to 0.9 times their measured conductivities, but CuI at 4 times. The force constants were fitted to the forces in 70 randomly displaced supercells, with Born charges found by perturbation theory with r²SCAN.", "By direction, the solution came to 0.75 W/(m K) along a, 0.65 along b and 0.75 along c, and its principal values are 0.65, 0.73 and 0.76. The lowest lies along b. The lowest isn't settled, since much of it is tunnelling between modes, which this method overestimates across weakly bound layers or chains.", "The heat capacity is 2.70 MJ/(m³ K). In displacements as large as classical thermal motion's, the cubic forces are 19% of the harmonic ones. The strongest bonds set that figure, which says little of a loosely held atom. Over all the modes, most of which carry little heat, the phonons' widths are on average 24.8% of their frequencies, and would be 11.5% without four-phonon scattering. Four-phonon collisions make 38% of the scattering of those that carry the heat.", "Half of the heat is carried by phonons below 59 cm⁻¹, and nine tenths below 565, in a spectrum that reaches 1105 and whose widest gap runs from 590 to 921. Half is carried by free paths of over 0.33 nm, in modes that hold 4.2% of the heat capacity. Half is carried by phonons that are faster than 1.2 km/s, and half by those that live longer than 0.46 ps. These medians follow whichever modes still carry the heat, so more scattering can raise them.", "By frequency, in steps of 100 cm⁻¹ from zero, the shares of the heat are 62, 9, 5, 3, 6, 9, 0, 0, 0 and 3%, with 4% above 1000. By branch, counted from the lowest at each wavevector, the first 6 carry 12, 24, 5, 1, 2 and 1%, and the other 72 together 55%.", "These are the 8 modes with the largest shares of the heat on this mesh of 210 wavevectors, each with its number of equivalent wavevectors, its frequency, speed and lifetime, and their joint share: branch 2 at q = (0, 0, 1/5), ×2, 15 cm⁻¹, 2.2 km/s, 5.9 ps, 4.5%; branch 2 at q = (1/3, 0, 0), ×2, 17 cm⁻¹, 1.9 km/s, 6.1 ps, 4.2%; branch 2 at q = (0, 1/7, 0), ×2, 17 cm⁻¹, 2.0 km/s, 3.9 ps, 2.9%; branch 2 at q = (1/3, 1/7, 0), ×4, 22 cm⁻¹, 1.6 km/s, 3.8 ps, 2.8%; branch 2 at q = (0, 1/7, 1/5), ×4, 23 cm⁻¹, 1.9 km/s, 2.3 ps, 2.7%; branch 1 at q = (0, 0, 1/5), ×2, 13 cm⁻¹, 1.8 km/s, 4.5 ps, 2.2%; branch 1 at q = (1/3, 0, −1/5), ×2, 18 cm⁻¹, 1.8 km/s, 3.8 ps, 2.0%; branch 3 at q = (0, 0, 1/5), ×2, 24 cm⁻¹, 3.0 km/s, 1.2 ps, 1.8%. The modes nearest Γ also stand for the longer waves that the mesh misses, so their shares, and those of the lowest frequencies, depend on the mesh. The four-phonon rates are sampled at random, so the lifetime and share of a mode that is scattered mostly that way can be far off.", "It would be 14% higher without four-phonon scattering, the same with one isotope of each element, and the same by relaxation times. Tunnelling between modes gives 84% of it, or 0.60 W/(m K), which is left out of the shares of the heat above. In grains of 100 nm, whose walls scatter every phonon, it is 0.71 W/(m K), or 99% as much. That includes 0.60 W/(m K) of tunnelling, which was calculated again with the walls' scattering added to the modes' widths. Of the heat in those grains, tunnelling aside, half is carried below 62 cm⁻¹ and nine tenths below 567, and the lowest three branches carry 40%. Tunnelling isn't calculated again for the mean values without four-phonon scattering and with one isotope of each element, but is held at 0.60 W/(m K).", "By the fitted force constants, the lowest optical mode at Γ is 40 cm⁻¹, with 97% of its kinetic energy on Pb (54% on Pb1 and 43% on Pb2); and the lowest mode of the waves that double the cell, at the zone-boundary point q = (1, 0, 0), is 23 cm⁻¹, moving the atoms mostly along c, with 87% of its kinetic energy on Pb (80% on Pb1) and 12% on O. Under 40 cm⁻¹ the fit can be off by tens of cm⁻¹, and can hide a weak instability. A mode can be low because its atoms are heavy, so these shares needn't show which atom is held most loosely.", "At 600 K its phonons are strongly damped. Heat then also shifts their frequencies, which is left out, and can change the value by a third or more. The widths and the four-phonon share may be too high, and the conductivity too low, since the crystal has stiff bonds, with phonons up to 1105 cm⁻¹, and where such bonds swing, as in a molecular ion, this method can overstate four-phonon scattering.", "A separate calculation of its harmonic spectrum, by frozen waves, found no imaginary mode at its own wavevectors."]}, "run_times": {"this_property": ["Drawing of randomly displaced supercells: 2 s on 4 vCPUs (AMD EPYC).", "r²SCAN+rVV10 single point, 74 runs: from 7 s (78 atoms, 6 k-points) to 77 s (130 atoms, 6 k-points) on 16 vCPUs, summing to 35 min.", "r²SCAN DFPT permittivity and Born charges with their ground state (26 atoms, 30 k-points, further k-points of its own for the field's response): 35 s on 16 vCPUs (Intel Xeon).", "phono3py and FourPhonon, phonon Boltzmann transport with three-phonon scattering and randomly sampled four-phonon processes, after a fit of force constants to given forces (26 atoms, 210 three-phonon q-points): 5.7 min on 16 vCPUs (Intel Xeon).", "Together these used 11 vCPU-hours."]}}